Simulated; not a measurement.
{"formula": "Pr4N2Te3", "space_group": "Pnma", "property": "surface energy and band edges", "of": {"face": "(0 1 1)", "termination": "Te, with Pr at 0.68 Å beneath it as cut"}, "method": {"name": "r²SCAN+rVV10 on a slab, with HSE06 for the band edges that are marked so", "program": "our DFT code", "known_error": "In our tests on ten faces, ionisation energies were on average 0.4 eV off in HSE06 and 0.8 in r²SCAN, and up to 1.1 and 1.7 too low (MgO), and seven faces' affinities 0.3 and 0.4 eV off on average, and up to 0.9 and 1.2; the surface energy is untested."}, "notes": ["The cut isn't flat, but goes round some atoms.", "The cut breaks 13.1 Pr–Te (3.21 to 3.54 Å) and 3.3 Pr–N (2.37 Å) bonds per nm², besides 3.3 Pr–Te (4.24 Å) contacts, for the two new faces together.", "The band edges leave out the 4f levels of Pr, which may really lie in the gap and set the ionisation energy or the affinity.", "The slab is bare and stoichiometric. A learned potential (PET-OMat) chose its cut and starting positions, from which r²SCAN+rVV10 relaxed it, with its middle held. A reconstruction may have been missed.", "The values leave out spin–orbit coupling.", "The remaining notes are on the crystal's structure and ground state.", "Pr is calculated as trivalent, with its 4f electrons held in the core, so their moment and levels are left out. Its PAW file is pslibrary's, regenerated with an added f projector that was set by agreement with VASP.", "Without spin–orbit coupling, a narrow gap in r²SCAN+rVV10 of a compound of Sb, Te, Hg or Tl can be too wide as well as too narrow.", "The ground state's values with spin–orbit coupling are our DFT code's without it, plus the changes that VASP finds in r²SCAN, since our DFT code can't add it with our PAW files that hold 4f electrons in the core."], "caution": "Some of these results are doubtful; see the notes after them.", "values": {"surface_energy_J_per_m2": 0.91, "ionisation_energy_eV": 4.57, "electron_affinity_eV": 3.59, "ionisation_energy_hse06_eV": 4.74, "electron_affinity_hse06_eV": 3.38, "gap_at_face_eV": 0.97, "tensile_surface_stress_averaged_over_directions_N_per_m": -0.3, "outer_atoms_move_out_from_slab_middle_A": {"Te": -0.25}}, "structure": {"cell": {"a": 7.423, "b": 11.815, "c": 11.445}, "sites": [["Pr", "4c", 0.0918, 0.25, 0.1602], ["Pr", "4c", 0.2263, 0.25, 0.5304], ["Pr", "8d", 0.147, 0.0502, 0.8898], ["N", "8d", 0.0534, 0.622, 0.9669], ["Te", "4c", 0.4175, 0.25, 0.7732], ["Te", "8d", 0.0661, 0.5788, 0.6354]], "relaxed_in": "r²SCAN+rVV10", "starting_structure": "a calculated one from the Materials Project", "slab": {"atoms": 108, "thickness_A": 24.7, "surface_cell": {"a": 7.42, "b": 16.45, "gamma": 90.0}}}, "ground_state": {"method": "r²SCAN+rVV10", "program": "our DFT code", "energy_above_hull_meV_per_atom": 0, "magnetic_order_without_4f_moments": "none"}, "notes_on_the_results": {"notes": ["Relaxing moves N atoms by up to 1.7 Å, so the values are of a face that has rearranged, and may no longer end as it was cut.", "Another cut of this face gives 0.88 J/m².", "The remaining notes are on the crystal's structure and ground state.", "Learned potentials relaxed some other structures of this formula and put them higher, and DFT didn't calculate them, so one may still be lower."]}, "run_times": {"this_property": ["The learned potential PET-OMat, first guess at the structure, which DFT may not use (36 atoms): 14 s on 4 vCPUs (AMD EPYC).", "The learned potential PET-OMat, screening and relaxations of candidate slabs, 3 runs (at most 128 atoms): from 52 s (1 face) to 7.5 min (14 faces) on 16 vCPUs, summing to 9.3 min.", "Our DFT code, r²SCAN+rVV10 relaxation in a fixed cell, 8 runs (cell with vacuum): from 40 s (36 atoms, 6 k-points, 6 steps) to 7.4 min (108 atoms, 6 k-points, 5 steps) on 16 vCPUs (Intel Xeon), summing to 24 min.", "Our DFT code, r²SCAN+rVV10 single point, 15 runs: from 17 s (72 atoms, 3 k-points, cell with vacuum) to 4.4 min (108 atoms, 8 k-points, cell with vacuum) on 16 vCPUs, summing to 25 min.", "Our DFT code, r²SCAN+rVV10 single point with band energies, 6 runs: from 22 s (36 atoms, 16 k-points, bands at 1 k-point) to 8.0 min (108 atoms, 8 k-points, bands at 14 k-points, cell with vacuum) on 16 vCPUs, summing to 25 min.", "Our DFT code, HSE06 single point with band energies (36 atoms, 4 k-points, bands at 1 k-point): 3.4 min on 32 vCPUs (Intel Xeon).", "Our DFT code, HSE06 single point, 3 runs (72 atoms, cell with vacuum): from 57 min (3 k-points) to 2.4 h (4 k-points) on 32 vCPUs (Intel Xeon), summing to 4.7 h.", "Our DFT code, HSE06 single point (36 atoms, 6 k-points, cell with vacuum): 25 min on 16 vCPUs (AMD EPYC).", "Together these used 180 vCPU-hours.", "These runs were for 4 cuts of its faces together."]}}